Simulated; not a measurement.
{"formula": "Cu2MnAl", "space_group": "Fm-3m", "property": "relaxed structure and ground state", "method": {"name": "PBE0", "program": "dft", "in_general": "The crystal is relaxed with density functional theory in a plane-wave PAW code, using PBE0, a hybrid functional with a quarter of exact exchange, with spin. DFT starts from a learned potential's guess (PET-MAD or PET-OMat) where that lies near the starting structure, and from the starting structure too where the guess goes far. A few collinear magnetic orders are tried wherever a moment survives, and the relaxation keeps the starting symmetry unless such an order lowers it. All this is at 0 K, for perfectly ordered crystals, without zero-point energy, spin–orbit coupling, a Hubbard U or long-range dispersion forces. Here r²SCAN relaxes each crystal first and searches its magnetic orders. PBE0 then relaxes it again on a coarser k-mesh, and its energy is corrected to the usual mesh by the change that r²SCAN shows between the two. In HSE06, where we tested it, that leaves an error of about 2 meV per atom in an insulator, and up to 20 in a metal. Where both functionals give a crystal no moments and a gap of over 0.15 eV, and r²SCAN shows that the coarser mesh displaces its structure, that is corrected in the same way.", "caveats": ["In a magnetic alloy or element, PBE0 has several states of the d orbitals, and one of lower symmetry may lie below this one. In our tests in HSE06 one did in four of eight such metals, by 0.04 to 0.21 eV per atom. Opposed spins can themselves lower the symmetry and reach such a state, so the difference between the two orders may be off by as much."]}, "notes": ["In a magnetic alloy or element, PBE0 has several states of the d orbitals, and one of lower symmetry may lie below this one. In our tests in HSE06 one did in four of eight such metals, by 0.04 to 0.21 eV per atom. Opposed spins can themselves lower the symmetry and reach such a state, so the difference between the two orders may be off by as much.", "PBE0 began from r²SCAN's result, and ran on a coarser k-mesh. Its energy is corrected to the usual mesh by the change that r²SCAN shows between the two, which in a metal leaves it uncertain by 5 to 20 meV per atom."], "structure": {"cell": {"a": 6.011}, "sites": [["Cu", "8c", 0.25, 0.25, 0.25], ["Mn", "4a", 0, 0, 0], ["Al", "4b", 0.5, 0.5, 0.5]], "relaxed_in": "PBE0", "starting_structure": "a measured one from the Crystallography Open Database", "before_relaxation": {"space_group": "Fm-3m", "cell": {"a": 5.95}, "sites": [["Cu", "8c", 0.25, 0.25, 0.25], ["Mn", "4a", 0, 0, 0], ["Al", "4b", 0.5, 0.5, 0.5]]}}, "values": {"volume_Å3_per_atom": 13.58, "density_g_per_cm3": 6.39, "formation_energy_eV_per_atom": -0.22, "band_gap_eV": 0.0, "magnetic_order": "ferromagnetic", "net_spin_moment_μB_per_formula_unit": 4.11, "largest_atomic_spin_moment_μB": 4.14}, "measured": ["Measured at an unlisted temperature: a = 5.950 Å (Wyckoff, The Structure of Crystals, second edition, 1931; COD 5910083). Cells that old were often given in kX units, and so may be 0.2% too short. The relaxed volume is 3.1% larger."], "notes_on_the_results": {"notes": ["Relaxed Cu₂MnAl: space group Fm-3m, 4 atoms in the primitive cell, 13.58 Å³ per atom, 6.39 g/cm³", "Neighbours: Cu has 4 Mn at 2.60 Å, 4 Al at 2.60 Å and 6 Cu at 3.01 Å. Mn has 8 Cu at 2.60 Å and 6 Al at 3.01 Å. Al has 8 Cu at 2.60 Å and 6 Mn at 3.01 Å.", "Formation energy: −0.220 eV per atom, from fcc Cu (space group Fm-3m), antiferromagnetic δ-Mn (space group Im-3m, not its usual form) and fcc Al (space group Fm-3m).", "Magnetism: undecided, since PBE0 can't rank its best parallel and opposed orders. The results here are for the one that is ferromagnetic, with a net moment of 4.11 μB per formula unit (μ₀M = 0.881 T). The moments within atomic spheres, whose radii are about 0.4 of each atom's shortest bond and so grow with it, are Mn 4.14, Al −0.10 μB. r²SCAN searched the magnetic orders from five collinear starts, and its best with opposed spins was then relaxed in PBE0 too. In PBE0 that lies 19.0 meV per Mn above parallel spins, give or take 80 on these k-meshes, which is too little to rank them. In r²SCAN itself, the best order with opposed spins lies 96 meV per Mn above parallel spins.", "r²SCAN had relaxed the crystal to 12.88 Å³ per atom.", "Band gap (PBE0): none, so it is a metal."]}, "run_times": {"this_calculation": ["r²SCAN single point, 12 runs (spin-polarised): from 4 s (4 atoms, 6×6×6 k-mesh) to 14 s (8 atoms, 768 k-points) on 4 vCPUs, summing to 1.7 min.", "r²SCAN single point (16 atoms, 384 k-points, spin-polarised): 16 s on 16 vCPUs (AMD EPYC).", "r²SCAN relaxation, 2 runs (4 atoms, spin-polarised): 7 s (9×9×9 k-mesh, 5 steps) and 10 s (16×16×16 k-mesh, 4 steps) on 4 vCPUs.", "r²SCAN relaxation, 4 runs (spin-polarised): from 8 s (8 atoms, 768 k-points, 4 steps) to 18 s (8 atoms, 392 k-points, 5 steps) on 16 vCPUs (AMD EPYC), summing to 56 s.", "PBE0 single point, 4 runs (spin-polarised): from 43 s (4 atoms, 432 k-points) to 3.6 min (8 atoms, 216 k-points) on 16 vCPUs (AMD EPYC), summing to 7.0 min.", "PBE0 relaxation, 2 runs (spin-polarised): 5.0 min (4 atoms, 432 k-points, 6 steps) and 9.2 min (8 atoms, 216 k-points, 5 steps) on 16 vCPUs (Intel Xeon).", "Together these used 6.1 vCPU-hours."]}}